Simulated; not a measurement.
{"formula": "Sc5Ge2Te2", "space_group": "Cmce", "property": "magnetic ground state among collinear orders", "method": {"name": "r²SCAN", "program": "dft", "known_error": "On metals with no moment on V to Ni or in an f shell in our tests, it told rightly whether a magnet has a net moment or is an antiferromagnet in 4 of 7, gave moments to 7 of 18 that have no magnetic order, and made weak magnets' moments several times too large. Its competing phases and elements may have used one too. Put on one zero, their energies agreed within 0.13 meV per atom in nine of ten, but about one magnetic run in fifty ended in another state."}, "notes": ["The moments are spins alone, and a site's is that within a sphere whose radius is about 0.4 of its atom's shortest bond.", "A label such as Sc1 counts that element's sites, in the structure's order.", "The values with spin–orbit coupling rest on a further run, with no atom moved and the spins started along c. All the others leave it out."], "caution": "Some of these results are doubtful; see the notes after them.", "structure": {"cell": {"a": 14.33, "b": 7.437, "c": 7.418}, "sites": [["Sc", "4a", 0, 0, 0], ["Sc", "16g", 0.123, 0.1594, 0.3377], ["Ge", "8f", 0, 0.1407, 0.6386], ["Te", "8d", 0.2052, 0, 0]], "relaxed_in": "r²SCAN", "starting_structure": "a calculated one from the Alexandria database"}, "values": {"magnetic_order": "ferromagnetic", "kind_of_order_is_decided_in_this_method": false, "net_moment_μB_per_formula_unit": 2.08, "magnetisation_T": 0.12, "site_moments_μB": {"Sc1": 0.38, "Sc2": 0.21, "Ge": -0.04}, "spin_polarisation_at_fermi_level_percent": -13, "with_spin_orbit": {"sizes_of_spin_moments_μB": {"Sc": {"from": 0.21, "to": 0.39}}, "net_spin_moment_μB_per_formula_unit": 2.08}, "without_it_on_the_same_k_points": {"sizes_of_spin_moments_μB": {"Sc": {"from": 0.21, "to": 0.38}}, "net_spin_moment_μB_per_formula_unit": 2.08}, "list_of_orders": [{"order": "parallel spins", "energy_meV_per_magnetic_atom": 0}, {"order": "another order (0.2 μB on only 1/5 of the Sc)", "energy_meV_per_magnetic_atom": 4.1}, {"order": "parallel spins (0.2 μB on only 1/10 of the Sc)", "energy_meV_per_magnetic_atom": 5.2}, {"order": "no moments", "energy_meV_per_magnetic_atom": 5.8}]}, "ground_state": {"method": "r²SCAN", "program": "dft", "energy_above_hull_meV_per_atom": 30}, "notes_on_the_results": {"notes": ["By their coarse meshes of k-points, the list's energies can be several meV off.", "The polarisation is averaged over about 0.1 eV, and is negative since it favours the minority spin.", "The magnetic order is undecided, since the lowest states are too close to rank with confidence. One of them has opposed spins and no net moment, and the values are for another. The pairs that Te bridges at over 140° are Sc–Te–Sc at 5.66 Å (146°) and 5.71 Å (145°). DFT often gives a metal weak moments that the real one lacks, so this one's may not be real.", "This is the lowest state found from 78 collinear starts. The list's distances and energies, per Sc, are from rougher runs with fewer k-points, on the structure relaxed from parallel spins. With the two compared states relaxed and with the full k-points, the best other state lies 2.7 meV per Sc higher."]}}